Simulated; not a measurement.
{"formula": "GeS2", "space_group": "P2_1/c", "property": "relaxed structure and ground state", "method": {"name": "optB86b-vdW", "program": "VASP 6.6.1", "in_general": "The crystal is relaxed with density functional theory in VASP, a plane-wave PAW code, using optB86b-vdW, a nonlocal van der Waals functional, with spin. DFT starts from a learned potential's guess (PET-MAD or PET-OMat) where that lies near the starting structure, and from the starting structure too where the guess goes far. A few collinear magnetic orders are tried wherever a moment survives, and the relaxation keeps the starting symmetry unless such an order lowers it. All this is at 0 K, for perfectly ordered crystals, without zero-point energy, spin–orbit coupling or a Hubbard U. VASP gives the energies, forces and stresses, and our own optimiser moves the atoms and the cell, with the stress corrected for the finite cutoff."}, "values": {"volume_Å3_per_atom": 25.67, "density_g_per_cm3": 2.95, "formation_energy_eV_per_atom": -0.337, "band_gap_eV": 2.21, "least_direct_gap_eV": 2.21, "magnetic_order": "none"}, "structure": {"cell": {"a": 6.736, "b": 16.18, "c": 11.307, "beta": 90.86}, "sites": [["Ge", "4e", 0.1553, 0.1529, 0.2778], ["Ge", "4e", 0.1779, 0.6921, 0.775], ["Ge", "4e", 0.3251, 0.1499, 0.7214], ["Ge", "4e", 0.3422, 0.5021, 0.7013], ["S", "4e", 0.0691, 0.169, 0.5975], ["S", "4e", 0.1739, 0.6764, 0.213], ["S", "4e", 0.1796, 0.6096, 0.6161], ["S", "4e", 0.2216, 0.0358, 0.3785], ["S", "4e", 0.2709, 0.1137, 0.1001], ["S", "4e", 0.3305, 0.2444, 0.865], ["S", "4e", 0.3278, 0.0237, 0.8041], ["S", "4e", 0.4226, 0.6636, 0.9044]], "relaxed_in": "optB86b-vdW", "starting_structure": "a measured one from the Crystallography Open Database", "before_relaxation": {"space_group": "P2_1/c", "cell": {"a": 6.72, "b": 16.101, "c": 11.436, "beta": 90.88}, "sites": [["Ge", "4e", 0.157, 0.1531, 0.2787], ["Ge", "4e", 0.1734, 0.6927, 0.7777], ["Ge", "4e", 0.3286, 0.1514, 0.7202], ["Ge", "4e", 0.3396, 0.5026, 0.7057], ["S", "4e", 0.0728, 0.1681, 0.6], ["S", "4e", 0.1687, 0.6773, 0.2141], ["S", "4e", 0.1767, 0.6091, 0.6236], ["S", "4e", 0.221, 0.037, 0.3774], ["S", "4e", 0.2708, 0.1126, 0.1067], ["S", "4e", 0.3274, 0.2436, 0.8631], ["S", "4e", 0.3339, 0.0255, 0.7989], ["S", "4e", 0.4211, 0.6684, 0.902]]}}, "measured": ["Measured at an unlisted temperature: a = 6.720 Å, b = 16.101 Å, c = 11.436 Å and β = 90.88° (Dittmar and Schäfer, Acta Crystallographica B 31, 2060, 1975; COD 2106673). The relaxed volume is 0.4% smaller. In the measured cell, the relaxed fractional coordinates put every atom within 0.09 Å of its measured place."], "notes_on_the_results": {"notes": ["Relaxed GeS₂: space group P2_1/c, 48 atoms in the primitive cell, 25.67 Å³ per atom, 2.95 g/cm³", "Neighbours: Ge1, Ge2, Ge3 and Ge4 have 4 S at 2.23 to 2.26 Å [GeS₄ tetrahedron, angles 95 to 116°]. S1, S2, S3, S4, S5, S6, S7 and S8 have 2 Ge at 2.23 to 2.26 Å (81 to 101° apart). The shortest Ge–Ge distance is 2.94 Å.", "The strongest bonds, judged by their lengths, form layers, and the shortest contact between those is S–S at 3.41 Å.", "DFT ends in this structure both from the starting structure and from a learned potential's guess.", "Formation energy: −0.337 eV per atom, from Ge (space group Fd-3m) and orthorhombic S₈ (space group Fddd).", "Magnetism: no moments survive from a start with parallel spins.", "Band gap (optB86b-vdW): 2.21 eV, direct, at Γ."]}, "run_times": {"this_calculation": ["The learned potential PET-MAD, first guess at the structure, which DFT may not use (48 atoms): 14 s on 4 vCPUs (Intel Xeon).", "VASP, optB86b-vdW single point, 2 runs (48 atoms, spin-polarised, light settings): 4.3 min (4 k-points) and 6.1 min (6 k-points) on 32 vCPUs (Intel Xeon).", "The learned potential PET-OMat, finite-difference Hessian to precondition DFT's relaxation, 4 runs (48 atoms): 15 to 21 s each on 4 vCPUs (AMD EPYC), summing to 73 s.", "VASP, optB86b-vdW relaxation, 4 runs (48 atoms): from 10 min (4 k-points, 4 steps) to 58 min (24 k-points, 6 steps) on 32 vCPUs (Intel Xeon), summing to 1.8 h.", "VASP, optB86b-vdW single point with band energies (48 atoms, 8 k-points, bands at 49 k-points): 32 min on 32 vCPUs (Intel Xeon).", "Together these used 79 vCPU-hours."]}}